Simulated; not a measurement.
{"formula": "Ca3Ag4In4", "space_group": "Immm", "property": "plasma frequency and Fermi velocity", "method": {"name": "r²SCAN", "program": "The DFT code and BoltzTraP2 26.3.1", "known_error": "In our tests on 28 metals, its plasma frequencies missed the measured ones by 13% in the median and were mostly too high, most of all in the magnets Fe and FeSn, at 1.7 and 2.6 times the measured."}, "notes": ["BoltzTraP2 interpolated the bands from 2392 irreducible k-points. The sums over the Fermi surface are at 300 K, without spin–orbit coupling. The plasma frequency is Drude's, unscreened. All electrons are taken to have one mean free path λ, which isn't calculated. Correlations that make electrons heavier are left out."], "structure": {"cell": {"a": 4.546, "b": 7.727, "c": 15.301}, "sites": [["Ca", "2a", 0, 0, 0], ["Ca", "4j", 0.5, 0, 0.3743], ["Ag", "4h", 0, 0.1825, 0.5], ["Ag", "4i", 0, 0, 0.2178], ["In", "8l", 0, 0.3026, 0.3294]], "relaxed_in": "r²SCAN", "starting_structure": "a calculated one from the Alexandria database"}, "values": {"plasma_frequency_eV": 4.39, "rms_fermi_velocity_1e5_m_per_s": 6.22, "resistivity_times_mean_free_path_1e-16_ohm_m2": 17.7, "lowest_plasma_frequency_eV": 3.83, "highest_plasma_frequency_eV": 4.67, "resistivity_times_mean_free_path_along_best_axis_1e-16_ohm_m2": 16.0, "resistivity_times_mean_free_path_along_worst_axis_1e-16_ohm_m2": 22.2}, "ground_state": {"method": "r²SCAN", "program": "dft", "energy_above_hull_meV_per_atom": 41, "magnetic_order": "none"}, "notes_on_the_results": {"notes": ["The plasma frequency is 4.67 eV along a, 4.62 along b and 3.83 along c, with a root mean square of 4.39. On their own k-mesh, these sums have 0.47 states per eV and atom at the Fermi level.", "The resistivity times λ is 16.0 × 10⁻¹⁶ Ω m² along a, 16.2 along b and 22.2 along c, with a harmonic mean of 17.7."]}, "run_times": {"this_property": ["r²SCAN single point with band energies, 10 runs (11 atoms, 160 k-points): from 9 s (bands at 60 k-points) to 49 s (bands at 1,196 k-points) on 16 vCPUs (AMD EPYC), summing to 5.2 min.", "BoltzTraP2, band interpolation and Boltzmann transport, 5 runs (11 atoms, 8 bands): from 6 s (60 irreducible k-points) to 41 s (2,392 irreducible k-points) on 4 vCPUs (AMD EPYC), summing to 73 s.", "Together these used 88 vCPU-minutes."]}}